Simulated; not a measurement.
{"material": "amorphous In₅₆Sn₂₆Si₁₈ oxide", "nominal_atomic_percent": {"In": 20.59, "O": 63.24, "Si": 6.62, "Sn": 9.56}, "how_its_cells_were_made": "The learned potential PET-MAD-S 1.6 cooled 6 melts of about 99 atoms (starting temperature 3200 to 4000 K) at 70 to 89 K/ps, with its pressure corrected to DFT's, to 45% of their starting temperature, and then to 300 K in a few ps. VASP, in r²SCAN+rVV10 without spin, then relaxed each glass's atoms and volume at 0 K. Springs kept the hot anions from pairing. So fast a quench leaves more disorder than a real glass has, and the composition may really crystallise or unmix.", "cell": "Number 1 of 6. One cell's values scatter about the glass's.", "atoms_in_the_cell": {"In": 20, "O": 62, "Si": 7, "Sn": 9}, "structure": {"method": "A learned potential's quench, last relaxed in r²SCAN+rVV10 by our DFT code.", "cubic_cell_side_angstrom": 10.895, "positions_angstrom": {"In": [[1.4, 7.31, 8.98], [9.19, 7.76, 6.35], [8.06, 1.17, 3.44], [7.62, 8.82, 0.85], [2.53, 4.64, 2.83], [5.83, 0.73, 10.04], [1.0, 10.52, 5.56], [10.66, 3.95, 0.81], [9.71, 9.18, 3.43], [0.27, 7.01, 1.67], [2.79, 9.54, 2.66], [7.9, 6.26, 2.93], [4.11, 8.91, 10.09], [6.3, 9.15, 4.11], [5.78, 3.1, 1.32], [8.27, 3.59, 9.18], [0.04, 4.83, 7.4], [0.66, 1.29, 2.82], [3.84, 8.95, 6.54], [6.83, 8.36, 8.46]], "O": [[2.47, 8.97, 4.75], [9.36, 5.15, 10.16], [5.83, 9.91, 6.08], [10.47, 0.68, 6.7], [6.5, 3.65, 10.34], [8.81, 1.82, 8.17], [4.02, 8.57, 1.24], [6.71, 3.39, 5.43], [3.85, 6.4, 2.99], [10.8, 7.35, 10.52], [6.09, 2.09, 3.33], [8.12, 8.11, 4.45], [2.12, 7.65, 7.08], [9.19, 2.72, 4.24], [9.59, 1.21, 1.83], [8.38, 9.4, 7.55], [6.53, 4.46, 2.71], [1.34, 5.17, 8.91], [0.81, 8.8, 2.5], [4.15, 3.39, 3.85], [2.24, 0.93, 4.27], [4.93, 1.41, 5.98], [10.74, 6.07, 5.78], [9.52, 2.59, 10.62], [0.79, 3.37, 2.88], [5.74, 6.17, 10.33], [6.43, 0.71, 8.09], [0.96, 6.03, 3.54], [6.38, 7.41, 2.01], [2.12, 9.14, 9.62], [9.16, 7.79, 1.9], [6.27, 9.52, 10.34], [8.88, 4.14, 7.18], [5.57, 5.36, 4.81], [0.14, 3.41, 5.85], [9.08, 10.78, 10.37], [3.12, 6.73, 10.46], [6.51, 4.71, 8.15], [1.75, 3.01, 0.05], [4.5, 1.74, 0.56], [10.03, 6.76, 8.18], [4.03, 4.61, 1.15], [4.14, 4.19, 9.21], [3.89, 0.09, 9.63], [7.66, 0.87, 5.65], [1.34, 5.32, 1.01], [9.63, 5.08, 2.3], [2.39, 10.46, 7.19], [8.52, 5.42, 4.72], [4.8, 8.27, 8.25], [10.39, 0.14, 4.06], [4.64, 10.41, 3.39], [2.98, 5.86, 5.27], [7.37, 6.95, 6.95], [2.05, 0.37, 1.54], [7.69, 10.12, 2.7], [0.13, 9.57, 8.28], [10.77, 8.65, 5.31], [1.24, 0.77, 9.39], [4.89, 7.81, 5.0], [8.19, 7.63, 9.98], [7.27, 1.41, 0.6]], "Si": [[6.23, 0.56, 6.5], [9.52, 6.73, 9.74], [1.56, 10.29, 8.61], [5.61, 4.78, 9.49], [8.88, 1.23, 0.38], [4.32, 6.38, 4.56], [5.85, 3.75, 4.08]], "Sn": [[2.66, 1.23, 10.75], [4.66, 6.64, 1.12], [2.66, 4.74, 10.39], [4.21, 1.31, 4.17], [9.49, 10.82, 8.35], [1.42, 7.23, 5.23], [9.29, 2.22, 6.2], [10.34, 4.53, 4.19], [7.23, 5.11, 6.29]]}}, "density": {"method": "The volume that VASP's r²SCAN+rVV10 gave after the learned potential's quench.", "known_error": "It was 4% from the measured density (root mean square) in 45 oxide glasses and dense films.", "g_per_cm3": 5.85}, "thermal_conductivity": {"method": "Calculated by the harmonic theory of Allen and Feldman, in r²SCAN+rVV10 without spin, by our plane-wave PAW DFT code. That relaxed the cell's atoms again at its volume, to 0.003 eV/Å, and found its force constants by perturbation theory, at 500 eV and Γ. They were interpolated to 4×4×4 wavevectors, with the long-ranged forces of the Born charges. A mode's diffusivity sums its couplings to the others by the heat flux, and we gave that sum's delta function a Gaussian's standard deviation of 1.1 meV, which is four spacings of the lower half of the modes. The modes have Bose–Einstein statistics, and the structure is frozen at every temperature. Anharmonicity, the long free paths of sound waves, any electrons' heat and a film's interfaces are left out.", "known_error": "It usually reads low, and it failed its check on films. For about 55 bulk oxide glasses at room temperature, it gave a median 0.8 of the measured value, and 0.65 to 1.1 for eight in ten. About a quarter of those were measured as diffusivities, which we multiplied by our own heat capacities. For 19 oxide and nitride films the median was 0.8 too, but that range was 0.5 to 1.6, and it predicted the changes between one laboratory's films no better than assuming none. In–Zn and In–Ga–Zn oxides read 0.45 to 0.75, and no oxide of Hf or Zr could be checked. Other temperatures are nearly unchecked, and the cold values can be much lower still, as Si₃N₄'s was at 100 K.", "at_300_k_w_per_m_k": 0.699, "along_x_y_and_z_at_300_k_w_per_m_k": [0.725, 0.661, 0.71], "by_temperature_w_per_m_k": {"100 K": 0.4, "150 K": 0.522, "200 K": 0.604, "250 K": 0.66, "300 K": 0.699, "400 K": 0.747, "500 K": 0.773, "600 K": 0.789}}, "dielectric_response": {"method": "Perturbation theory in r²SCAN+rVV10 by our DFT code, on a shifted 2×2×2 mesh, with the ions' part from the harmonic modes at Γ. One soft mode can dominate that part in a cell.", "known_error": "These weren't themselves checked against measurements. In 356 oxide cells both constants were a median 2% above those of a method in VASP, whose static constant erred by about 25% against measured oxides. That one was 1.6 to 1.8 times too high for five of nine films with much La or Zr, and only 0.4 to 0.6 of the four highest measured constants, those of Nb₂O₅, SrTa₂O₆, LaLuO₃ and a bismuth borate.", "electronic_dielectric_constant": 3.82, "static_dielectric_constant": 12.9, "mean_born_charges_e": {"In": 3.29, "O": -2.01, "Si": 3.28, "Sn": 3.98}}, "run_times": ["r²SCAN+rVV10 relaxation, perturbation theory with a field and Allen–Feldman sums in our DFT code (98 atoms): 639 s on 16 vCPUs (AMD EPYC)."]}